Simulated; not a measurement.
{"title": "The resistivity that dilute Ag adds to TiSi2", "method": "Plane-wave PAW DFT in our DFT code, at 570 eV with a Fermi–Dirac smearing of 0.1 eV. In a small cell of 96 sites, r²SCAN relaxed each defect from one or more shaken starts with no symmetry, and the lowest end was searched for lower electronic and magnetic states in each functional but LAK, which is run without spin, and only where r²SCAN finds no moment. A moment that gains under 0.01 eV is dropped. That form, and up to two within 0.2 eV of it, were then relaxed with their symmetry held in a large cell of 192 sites at the crystal's own lattice, which chose between them. The resistivity is that of a lone defect in the infinite metal, to all orders in the large cell's self-consistent potential (on 3×3×3 k-points), and is averaged over its equivalent sites and orientations. One at.% is one defect for each 100 of the crystal's atoms. PBEsol, RPBE and LAK take the same structure, scaled to their own volume of the crystal. It's the cold, dilute limit, with no phonons, clusters or Kondo effect, and with no spin–orbit coupling unless that is named.", "our tests": "In our r²SCAN tests on about ten symmetric defects in six good metals, a denser mesh or a smearing of 0.04 eV changed the resistivity by at most 2%, and a cell of half the size by at most 4% (or 5% for one very weak scatterer). On 28 impurities' places, about twice as many fresh starts of the same kinds found nothing lower by more than about 0.01 eV, but other kinds of start often did. The functionals' spread is no bound on the error. Where H, B, C, N, O, F, P, S, Cl or Ar stands for a host atom, it was also searched from farther off that site. That found a lower form or pair at about one site in five, as their records say. Other guests had that search only in a few roomy hosts. About 600 of the searched sites also had a wider search in VASP, which led to a still lower form or pair at about 4% of them, so some of the rest probably have one too.", "lab check": "This method passed its lab check on elemental metals. The main method differed from the measured residual resistivities of 67 solutes and vacancies, in 12 elemental metals, by 30% on average, where our limit for passing is 35%. The 6 vacancies were off by a factor of 1.6 on average (5 too high), and the 12 solutes in cobalt by a factor of 1.6 on average (11 too low). The worst was a magnetic solute, too low by a factor of 4.9 in r²SCAN, but within a quarter in three other functionals. The main method differed from 6 less certain values, among them Ru's only two, by a factor of 2.3 on average. We found no measurement for Rh, Ir or a compound.", "host": {"formula": "TiSi2", "structure": "C54", "space group": "Fddd (70)", "a, b and c in r²SCAN, Å": [4.779, 8.229, 8.523]}, "defects": [{"defect": "Ag on the Ti site", "the added resistivity in the dilute limit, in µΩ·cm per at.%, as a mean over directions": {"r²SCAN": 41.3, "PBEsol": 41.7, "RPBE": 40.9, "LAK": 40.8}, "the methods' range, as % of their mean": 2, "that resistivity along each axis, in r²SCAN": {"a": 38.4, "b": 42.1, "c": 43.3}, "that resistivity from the small cell, in r²SCAN": {"relaxed": 41.6, "with the host's atoms left on their sites": 39.8}, "the relaxed defect, in r²SCAN": {"nearest atoms' distances from it, Å (and those of their sites in the perfect crystal)": ["4 Si at 2.63 (2.55)", "4 Si at 2.88 (2.74)", "2 Si at 2.95 (2.78)", "4 Ti at 3.20 (3.19)"], "largest move of a host atom, Å": 0.17, "swelling of the crystal at a fixed number of sites, Å³, from the stress": 4.4, "Bader charge, e": -0.28, "host atoms' median Bader charges, e": {"Ti": 1.25, "Si": -0.62}}, "search": {"starts": 1}}, {"defect": "Ag on the Si site", "the added resistivity in the dilute limit, in µΩ·cm per at.%, as a mean over directions": {"r²SCAN": 21.6, "PBEsol": 21.5, "RPBE": 21.4, "LAK": 21.7}, "the methods' range, as % of their mean": 1, "that resistivity along each axis, in r²SCAN": {"a": 20.2, "b": 20.8, "c": 23.9}, "that resistivity from the small cell, in r²SCAN": {"relaxed": 21.3, "with the host's atoms left on their sites": 20.4}, "the relaxed defect, in r²SCAN": {"nearest atoms' distances from it, Å (and those of their sites in the perfect crystal)": ["2 Si at 2.58 (2.52)", "2 Ti at 2.66 (2.55)", "1 Si at 2.67 (2.66)", "2 Si at 2.75 (2.80)", "2 Ti at 2.79 (2.73)", "1 Ti at 2.85 (2.79)", "2 Si at 3.14 (3.19)", "2 Si at 3.18 (3.20)"], "largest move of a host atom, Å": 0.11, "swelling of the crystal at a fixed number of sites, Å³, from the stress": 8.8, "Bader charge, e": -0.58, "host atoms' median Bader charges, e": {"Ti": 1.25, "Si": -0.63}}, "search": {"starts": 1}}], "where it sits": {"about": "Each place's energy over the lowest one's, in eV, with any host atom that it replaces returned to the crystal. Vibrations are left out, and this doesn't say how much dissolves. The energies depend on the host's chemical potentials, and are given at the two outer bounds, where one of its own point defects costs nothing. A compound that forms a second phase first can stop an eV or more short of either. A functional is left out if those defects lack it, or if in it they would form by themselves. A place that is lowest at both bounds is lowest at any composition, and otherwise these don't settle it.", "at the bound that is rich in Ti": {"on the Ti site": {"r²SCAN": 2.04, "PBEsol": 1.98, "RPBE": 1.91}, "on the Si site": {"r²SCAN": 0.0, "PBEsol": 0.0, "RPBE": 0.0}}, "at the bound that is rich in Si": {"on the Ti site": {"r²SCAN": 0.0, "PBEsol": 0.0, "RPBE": 0.0}, "on the Si site": {"r²SCAN": 3.45, "PBEsol": 3.31, "RPBE": 3.14}}, "halfway between those": {"on the Ti site": {"r²SCAN": 0.0, "PBEsol": 0.0, "RPBE": 0.0}, "on the Si site": {"r²SCAN": 0.71, "PBEsol": 0.66, "RPBE": 0.62}}}, "series": ["The resistivity of Ag in place of an atom in conductors for wiring", "The resistivity of foreign atoms on the Ti site of TiSi2", "The resistivity of foreign atoms on the Si site of TiSi2"], "structures, in r²SCAN": {"crystal": {"primitive vectors, Å": [[2.3894, 4.1146, 0.0], [-2.3894, 4.1146, 0.0], [2.3894, 0.0, 4.2614]], "atoms, Å": ["Ti 1.1947 6.172 2.1307", "Ti 0 4.1146 0", "Si 1.1947 0.7206 2.1307", "Si 1.1947 3.394 2.1307", "Si 0 1.3367 0", "Si 0 6.8926 0"], "supercell, in primitive vectors": [[2, 0, 2], [-4, 2, 2], [2, -4, -2]]}, "Ag on the Ti site": {"place in the crystal, Å": [1.195, 6.172, 2.131], "nearest atoms, from there": ["Ag 0 0 0", "Si 1.227 -0.803 -2.182", "Si -1.227 0.803 -2.182", "Si 1.227 0.803 2.182", "Si -1.227 -0.803 2.182", "Si 2.501 -1.435 0.042", "Si 2.501 1.435 -0.042", "Si -2.501 -1.435 -0.042", "Si -2.501 1.435 0.042", "Si 0 2.948 0", "Si 0 -2.948 0", "Ti 1.182 2.076 -2.136", "Ti -1.182 -2.076 -2.136", "Ti 1.182 -2.076 2.136", "Ti -1.182 2.076 2.136", "Si -1.206 3.379 -2.13", "Si 1.206 3.379 2.13", "Si -1.206 -3.379 2.13", "Si 1.206 -3.379 -2.13", "Si -3.59 -0.699 -2.147", "Si -3.59 0.699 2.147", "Si 3.59 0.699 -2.147", "Si 3.59 -0.699 2.147", "Si -0.007 -1.32 -4.281", "Si 0.007 1.32 -4.281", "Si 0.007 -1.32 4.281", "Si -0.007 1.32 4.281"]}, "Ag on the Si site": {"place in the crystal, Å": [1.195, 0.721, 2.131], "nearest atoms, from there": ["Ag 0 0.01 0", "Si -1.224 0.626 -2.188", "Si 1.224 0.626 2.188", "Ti -1.238 -0.748 2.233", "Ti 1.238 -0.748 -2.233", "Si 0 2.683 0", "Si 2.351 -1.418 -0.007", "Si -2.351 -1.418 0.007", "Ti 2.439 1.366 0.004", "Ti -2.439 1.366 -0.004", "Ti 0 -2.844 0", "Si -1.173 2.013 2.12", "Si 1.173 2.013 -2.12", "Si -1.178 -2.038 -2.122", "Si 1.178 -2.038 2.122", "Ti -1.201 3.398 -2.128", "Ti 1.201 3.398 2.128", "Si -3.592 0.603 2.141", "Si 3.592 0.603 -2.141", "Ti 3.592 -0.727 2.132", "Ti -3.592 -0.727 -2.132", "Si -1.202 -3.508 2.136", "Si 1.202 -3.508 -2.136", "Ti -0.003 1.339 4.284", "Ti 0.003 1.339 -4.284", "Si 0.012 -1.436 4.294", "Si -0.012 -1.436 -4.294"]}}, "run_times": ["r²SCAN relaxation of the perfect crystal in our DFT code (6 atoms): 26 s on 8 vCPUs (AMD EPYC).", "r²SCAN relaxations from several starts, without symmetry, in our DFT code, 2 runs (96 atoms): 492 to 992 s each on 16 vCPUs (AMD EPYC, Intel Xeon).", "r²SCAN search for lower electronic states in our DFT code, 2 runs (96 atoms): 578 to 1,178 s each on 16 vCPUs (Intel Xeon 6975P-C).", "PBEsol stresses of the perfect crystal, for its volume, in our DFT code (6 atoms): 46 s on 8 vCPUs (AMD EPYC).", "PBEsol search for lower electronic states in our DFT code, 2 runs (96 atoms): 271 to 288 s each on 16 vCPUs (Intel Xeon, Intel Xeon 6975P-C).", "RPBE stresses of the perfect crystal, for its volume, in our DFT code (6 atoms): 32 s on 8 vCPUs (AMD EPYC).", "RPBE search for lower electronic states in our DFT code, 2 runs (96 atoms): 405 to 424 s each on 16 vCPUs (AMD EPYC 9755).", "r²SCAN relaxation in our DFT code, 2 runs (192 atoms): 236 to 294 s each on 16 vCPUs (AMD EPYC).", "r²SCAN residual resistivity in our DFT code, 6 runs (96 to 192 atoms): 136 to 1,152 s each on 16 vCPUs (AMD EPYC, AMD EPYC 9755, Intel Xeon).", "PBEsol residual resistivity in our DFT code, 2 runs (192 atoms): 267 to 481 s each on 16 vCPUs (AMD EPYC, Intel Xeon).", "RPBE residual resistivity in our DFT code, 2 runs (192 atoms): 564 to 619 s each on 16 vCPUs (AMD EPYC 9755, Intel Xeon).", "LAK stresses of the perfect crystal, for its volume, in our DFT code (6 atoms): 49 s on 8 vCPUs (AMD EPYC).", "LAK residual resistivity in our DFT code, 2 runs (192 atoms): 332 to 406 s each on 16 vCPUs (AMD EPYC, Intel Xeon).", "r²SCAN single point on the perfect supercell in our DFT code, 2 runs (96 to 192 atoms): 23 to 41 s each on 16 vCPUs (AMD EPYC).", "PBEsol single point on the perfect supercell in our DFT code (192 atoms): 27 s on 16 vCPUs (AMD EPYC).", "RPBE single point on the perfect supercell in our DFT code (192 atoms): 26 s on 16 vCPUs (AMD EPYC).", "r²SCAN stresses of the perfect crystal, for its volume, in our DFT code (6 atoms): 47 s on 8 vCPUs (AMD EPYC)."]}